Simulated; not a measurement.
{"formula": "Mg2MoCo5B2", "space_group": "P4/mbm", "property": "magnetic ground state among collinear orders", "method": {"name": "r²SCAN", "program": "dft", "known_error": "On metals of V to Ni other than oxides and halides in our tests, it told rightly whether a magnet has a net moment or is an antiferromagnet in 82 of 96, made strong magnets' net moments 14% too large on average, and gave moments to 13 of 22 that have no magnetic order. Its competing phases and elements may have used any of our builds. Put on one zero, their energies agreed within 0.13 meV per atom in nine of ten, but about one magnetic run in fifty ended in another state."}, "notes": ["The moments are spins alone, and a site's is that within a sphere whose radius is about 0.4 of its atom's shortest bond.", "A label such as Co1 counts that element's sites, in the structure's order.", "The polarisation is averaged over about 0.1 eV.", "Moments that are too large can reverse the polarisation's sign, as they do in iron.", "r²SCAN puts the magnetic metals Cr, Fe and Co too low in energy beside many of their compounds, so one that has been made can seem unstable, most of all where that element is among its competing phases.", "In our tests r²SCAN made most magnetic metals' net moments too large, a few by over half. A weak moment can be several times too large, and even a large one may not be real."], "caution": "Some of these results are doubtful; see the notes after them.", "values": {"magnetic_order": "ferrimagnetic", "kind_of_order_is_decided_in_this_method": false, "net_moment_μB_per_formula_unit": 0.18, "magnetisation_T": 0.02, "site_moments_μB": {"Mo": [0.26, -0.26], "Co1": 0.45, "Co2": [0.57, -0.68]}, "spin_polarisation_at_fermi_level_percent": 10, "list_of_orders": [{"order": "the ground state's order (spins opposed in none of the Co2–Mo pairs at 2.50 Å, half of the Co1–Co2 pairs at 2.51 Å and none of the Co1–Co1 pairs at 6.25 Å)", "energy_meV_per_magnetic_atom": -7.2}, {"order": "spins opposed in none of the Co2–Mo pairs at 2.50 Å, half of the Co1–Co2 pairs at 2.51 Å and all of the Co1–Co1 pairs at 6.25 Å", "energy_meV_per_magnetic_atom": -7.1}, {"order": "spins opposed in none of the Co2–Mo pairs at 2.50 Å, all of the Co1–Co2 pairs at 2.51 Å and none of the Co1–Co1 pairs at 6.25 Å", "energy_meV_per_magnetic_atom": 0}]}, "structure": {"cell": {"a": 8.827, "c": 2.819}, "sites": [["Mg", "4g", 0.1776, 0.6776, 0], ["Mo", "2a", 0, 0, 0], ["Co", "2c", 0, 0.5, 0.5], ["Co", "8j", 0.0684, 0.2242, 0.5], ["B", "4g", 0.3823, 0.8823, 0]], "relaxed_in": "r²SCAN", "starting_structure": "a calculated one from the Alexandria database"}, "ground_state": {"method": "r²SCAN", "program": "dft", "energy_above_hull_meV_per_atom": 125}, "notes_on_the_results": {"notes": ["Another order lies about as low in the rougher runs, and the net moment is small, so the kind of order isn't decided.", "By their coarse meshes of k-points, the list's energies can be several meV off.", "Spins are opposed in half of the Co1–Co2 pairs at 2.51 Å and in all of the Co2–Co2 pairs at 2.59 Å.", "This is the lowest state found from 78 collinear starts. The list's distances and energies, per Co, are from rougher runs with fewer k-points, on the structure relaxed from parallel spins. With the two compared states relaxed and with the full k-points, this state lies 7.1 meV per Co below the state that parallel spins led to. Some spins of a parallel start turned over by themselves, so there is no relaxed parallel state to compare with. The list leaves out further states, from +2.2 up."]}}